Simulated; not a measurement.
{"formula": "BaPd(PO4)2", "space_group": "C2/m", "property": "band gap under pressure", "method": {"name": "r²SCAN, from cells of slightly less and more volume with the shape and atoms relaxed, at 0 K", "program": "dft", "known_error": "In our tests of r²SCAN on nine mostly stiff crystals without moments, the gap's dE/d ln V was on average 1.0 eV from the measured one and its dE/dP 7 meV per GPa, though a soft crystal's error per GPa can be many times that."}, "notes": ["The remaining notes are on the crystal's structure and ground state.", "In our tests on compounds of Rh, Ir, Pd, Pt or Au with oxygen or a halogen, the gap in r²SCAN was typically 30 to 50% narrower than HSE06's, which may itself be too wide."], "caution": "Some of these results are doubtful; see the notes after them.", "structure": {"cell": {"a": 7.972, "b": 5.216, "c": 7.779, "beta": 95.59}, "sites": [["Ba", "2a", 0, 0, 0], ["Pd", "2c", 0, 0, 0.5], ["P", "4i", 0.3747, 0, 0.6963], ["O", "4i", 0.2471, 0, 0.5371], ["O", "4i", 0.3152, 0, 0.8753], ["O", "8j", 0.0098, 0.2577, 0.3118]], "relaxed_in": "r²SCAN", "starting_structure": "a calculated one from the Open Quantum Materials Database"}, "values": {"gap_slope_with_pressure_meV_per_GPa": 13.9, "gap_slope_with_log_volume_eV": -0.88, "least_direct_gap_slope_with_log_volume_eV": -1.09, "hydrostatic_bulk_modulus_GPa": 63.6}, "ground_state": {"method": "r²SCAN", "program": "dft", "energy_above_hull_meV_per_atom": 2, "band_gap_eV": 1.29, "magnetic_order": "none"}, "notes_on_the_results": {"notes": ["With 2% less and more volume (steps of 0.02 in ln V), and the shape and atoms relaxed, the pressure changes by +1.31 and −1.23 GPa, which is a bulk modulus of 63.6 GPa. Each 1% of volume changes a by 0.52%, b by 0.08% and c by 0.36%, and the angles too.", "The r²SCAN gap changes by +18 meV when squeezed and by −18 meV when stretched, so dE/d ln V is −0.88 eV and dE/dP is 13.9 meV per GPa.", "The least direct gap changes by +20 meV when squeezed and by −24 meV when stretched, so its dE/d ln V is −1.09 eV and its dE/dP is 17.1 meV per GPa.", "A slope of under 1 eV in the volume is within the method's error, so even its sign is unsure."]}, "run_times": {"this_property": ["r²SCAN relaxation in a fixed cell, 7 runs (12 atoms, 256 k-points): from 9 s (1 step) to 17 s (5 steps) on 16 vCPUs (AMD EPYC), summing to 91 s.", "r²SCAN single point with band energies, 3 runs (12 atoms, 64 k-points): from 12 s (bands at 43 k-points) to 14 s (bands at 55 k-points) on 4 vCPUs (AMD EPYC), summing to 39 s.", "Together these used 27 vCPU-minutes."]}}